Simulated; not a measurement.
{"formula": "Ca3Au2Zn", "space_group": "Pnma", "property": "electric field gradients and quadrupole couplings", "method": {"name": "r²SCAN", "program": "dft", "known_error": "These runs use's own PAW data, which differ from the ground state's."}, "notes": ["The gradients are for atoms at rest. Vzz is the tensor's principal value of largest size. A coupling is the size of eQVzz/h, for the isotope's tabulated quadrupole moment Q (Stone, IAEA, INDC(NDS)-0833, 2021). A site's number counts its element's sites in the structure's order.", "Spin–orbit coupling is left out, which can move the gradients at and beside Au. In our tests it moved some heavy elements' by next to nothing, and Bi's in Bi₂Se₃ by over half."], "caution": "Some of these results are doubtful; see the notes after them.", "values": {"sites": {"Ca1": {"Vzz_1e21_V_per_m2": 1.05, "asymmetry": 0.44, "isotope": "43Ca", "quadrupole_coupling_size_MHz": 1.04, "highest_NQR_line_MHz": 0.218}, "Ca2": {"Vzz_1e21_V_per_m2": -1.71, "asymmetry": 0.66, "isotope": "43Ca", "quadrupole_coupling_size_MHz": 1.68, "highest_NQR_line_MHz": 0.344}, "Ca3": {"Vzz_1e21_V_per_m2": 2.05, "asymmetry": 0.34, "isotope": "43Ca", "quadrupole_coupling_size_MHz": 2.03, "highest_NQR_line_MHz": 0.429}, "Au1": {"Vzz_1e21_V_per_m2": -11.4, "asymmetry": 0.59, "Vzz_axis": "towards a neighbouring Zn", "isotope": "197Au", "quadrupole_coupling_size_MHz": 151, "highest_NQR_line_MHz": 80.0}, "Au2": {"Vzz_1e21_V_per_m2": 15.4, "asymmetry": 0.39, "Vzz_axis": "at 89° to its shortest bond (to Zn)", "isotope": "197Au", "quadrupole_coupling_size_MHz": 203, "highest_NQR_line_MHz": 104}, "Zn": {"Vzz_1e21_V_per_m2": 5.43, "asymmetry": 0.03, "isotope": "67Zn", "quadrupole_coupling_size_MHz": 16.0, "highest_NQR_line_MHz": 4.8}}}, "structure": {"cell": {"a": 11.908, "b": 4.339, "c": 11.981}, "sites": [["Ca", "4c", 0.0513, 0.25, 0.1226], ["Ca", "4c", 0.2052, 0.25, 0.8056], ["Ca", "4c", 0.3757, 0.25, 0.0637], ["Au", "4c", 0.308, 0.25, 0.4948], ["Au", "4c", 0.4778, 0.25, 0.8151], ["Zn", "4c", 0.128, 0.25, 0.3697]], "relaxed_in": "r²SCAN", "starting_structure": "a calculated one from the Alexandria database"}, "ground_state": {"method": "r²SCAN", "program": "dft", "energy_above_hull_meV_per_atom": 19, "magnetic_order": "none"}, "notes_on_the_results": {"notes": ["By Löwdin's projections in the DFT code, Au1's d orbitals hold 9.72 electrons, and dxy + dx²−y² − (dxz + dyz)/2 − dz² is +0.01, with z along the axis of Vzz; Au2's d orbitals hold 9.71 electrons, and dxy + dx²−y² − (dxz + dyz)/2 − dz² is −0.02, with z along the axis of Vzz. These counts move charge from anions to cations, so they compare only between sites with like neighbours, and to about 0.03 electron. A positive imbalance makes Vzz more positive, but uneven p orbitals, which aren't counted, often outweigh it.", "The gradient at Au1 and Au2 is less sure than the known error says. Those of linear gold(I) were 11 to 38% too small, and those of square-planar gold(III) up to 1.9 mm/s off, most of all where the measured one is near zero.", "At Ca1, Ca2, Ca3 and Zn, a coarser mesh of k-points may change the gradient by up to a quarter, or by 0.04 × 10²¹ V/m² where it is small."]}, "run_times": {"this_property": ["r²SCAN single point with electric field gradients (24 atoms, 320 k-points): 47 s on 16 vCPUs (Intel Xeon).", "r²SCAN single point with electric field gradients on a coarser k-mesh as a check (24 atoms, 144 k-points): 87 s on 4 vCPUs (Intel Xeon).", "r²SCAN single point (24 atoms, 144 k-points): 77 s on 16 vCPUs (Intel Xeon).", "Together these used 39 vCPU-minutes."]}}